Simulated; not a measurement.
{"material": "amorphous Hf₅₅Al₂₁La₁₈Lu₆ oxide", "family": "amorphous high-κ oxides", "design": {"base": "Hf", "second": "Al", "second_percent": 21, "third": "Lu", "third_percent": 6, "fourth": "La", "fourth_percent": 18, "nitrogen": 0}, "nominal_atomic_percent": {"Al": 7.57, "Hf": 19.82, "La": 6.49, "Lu": 2.16, "O": 63.96}, "method": "One cell of this glass, which learned potentials quenched from the melt and DFT then relaxed. One cell's values scatter about the glass's. Springs kept the hot anions from pairing. So fast a quench leaves more disorder than a real glass has, and the composition may really crystallise or unmix. VASP then calculated the cells in r²SCAN+rVV10 at one k-point, without spin. A cell counts as relaxed if no force is over 0.15 eV/Å. A learned potential proposes how the ions follow a strain or a field, and directions in which it slides are pinned. That can leave one cell's modulus a fifth too high. The moduli are Voigt's averages, an upper bound. Neighbours are counted within 1.32 times the cation's usual distance to its three nearest anions, and their means are over the cations. The mean bond length averages each kind of bond's median. The formation energy is from the elements' crystals and molecules, whose runs had their own cutoff and k-meshes, with no correction. The electrons' responses are plain r²SCAN's. The spectrum is of independent electrons on a finer mesh, with the empty bands raised by HSE06's shift. Tauc's line is fitted where α is 30,000 to 200,000 per cm, and no gap is given where it ends well below the cells' lowest transitions. The index is at 633 nm, from ε∞ in a finite field, with that spectrum's dispersion.", "check_against_measurements": {"summary": "Against measurements on dense films and bulk glasses of oxides and oxynitrides, this method's mean error, and its root-mean-square error in a change, were: density 1% low and 5% (45 cases); Young's modulus 18% low and 21% (29 cases); index 1% high and 3% (34 cases); dielectric constant κ 3% low and 37% (76 cases); Tauc gap 13% low and 23% (31 cases, and 1 with no value). Over amorphous materials of all sorts, they were 1% high and 2% for 50 bond lengths, and 1% high and 13% for 53 coordination numbers. No formation energy or thermal conductivity was compared.", "properties": {"density": {"bar": "met", "least_change_taken_as_resolved": "12%"}, "Young's modulus": {"bar": "missed, with an error in a change of 21% (23% among films), against a bar of 11% and 64% for predicting no change", "least_change_taken_as_resolved": "26%"}, "refractive index": {"bar": "missed, with an error in a change of 4.1% among films, against a bar of 3.5% and 19% for predicting no change", "least_change_taken_as_resolved": "7%"}, "dielectric constant κ": {"bar": "missed, with an error in a change of 37% (45% among films), against a bar of 15% and 90% for predicting no change", "least_change_taken_as_resolved": "57%"}, "Tauc gap": {"bar": "missed, with an error in a change of 23%, against a bar of 9% and 39% for predicting no change", "least_change_taken_as_resolved": "26%"}, "mean bond length": {"bar": "missed, with an error in a change of 2.7% among films, against a bar of 2% and 22% for predicting no change", "least_change_taken_as_resolved": "4%"}, "mean coordination number": {"bar": "missed, with an error in a change of 13% (15% among films), against a bar of 10% and 69% for predicting no change", "least_change_taken_as_resolved": "17%"}}}, "atoms_in_the_cell": {"Al": 8, "Hf": 20, "La": 6, "Lu": 2, "O": 64}, "density_g_per_cm3": 7.8, "youngs_modulus_gpa": 140.375, "mean_coordination": 6.056, "mean_bond_length_angstrom": 2.14, "formation_energy_ev_per_atom": -3.654, "bulk_modulus_gpa": 127.977, "shear_modulus_gpa": 53.286, "failures": [], "structure_from_the_learned_potential": {"cubic_cell_side_angstrom": 10.875, "positions_angstrom": {"Al": [[5.054, 4.368, 8.639], [2.928, 1.841, 4.958], [2.454, 2.203, 2.123], [4.267, 9.99, 6.429], [1.707, 8.811, 5.294], [1.412, 5.002, 1.205], [0.703, 0.371, 0.163], [4.52, 2.132, 7.201]], "Hf": [[5.031, 1.05, 2.222], [4.291, 6.574, 10.761], [1.518, 4.228, 7.32], [6.144, 3.622, 1.012], [4.232, 8.635, 3.087], [6.873, 9.054, 1.064], [7.364, 9.31, 8.145], [9.571, 8.694, 5.539], [7.976, 1.942, 7.345], [6.391, 2.912, 4.583], [1.758, 8.153, 0.011], [10.313, 2.813, 5.544], [9.854, 8.395, 1.489], [9.298, 3.597, 2.079], [7.512, 6.193, 10.386], [9.911, 3.666, 9.795], [8.274, 0.838, 10.471], [10.868, 6.154, 4.197], [2.969, 2.542, 9.968], [6.916, 10.293, 4.675]], "La": [[7.942, 5.219, 6.949], [0.497, 0.005, 7.826], [10.874, 0.119, 3.334], [7.148, 6.305, 3.423], [3.547, 4.938, 4.226], [4.405, 10.328, 9.966]], "Lu": [[10.301, 7.354, 8.801], [2.662, 7.134, 7.851]], "O": [[6.626, 1.049, 6.046], [4.387, 1.368, 8.858], [7.398, 3.678, 2.853], [1.39, 2.309, 6.145], [2.406, 8.857, 3.743], [0.923, 5.913, 8.207], [6.704, 8.769, 3.126], [9.444, 5.382, 3.065], [6.568, 1.058, 3.52], [2.417, 3.58, 0.959], [4.776, 3.713, 10.307], [4.995, 3.134, 2.677], [0.258, 4.684, 5.558], [1.053, 3.226, 9.239], [4.08, 5.878, 8.872], [0.683, 9.635, 1.057], [3.664, 1.454, 0.787], [9.19, 5.483, 9.285], [9.792, 3.576, 7.558], [8.007, 4.395, 0.458], [2.203, 2.986, 3.72], [9.446, 2.181, 0.628], [4.949, 9.681, 4.837], [1.111, 8.654, 9.006], [8.708, 10.044, 1.203], [6.555, 1.628, 0.758], [8.9, 10.189, 4.306], [8.907, 6.749, 5.347], [3.451, 8.065, 1.263], [8.077, 0.237, 8.39], [4.411, 2.825, 5.392], [7.505, 8.952, 6.147], [6.02, 3.189, 7.544], [3.423, 8.184, 9.652], [5.947, 7.79, 10.636], [3.349, 0.885, 3.393], [2.233, 6.151, 0.142], [8.117, 7.372, 1.232], [8.219, 2.54, 9.309], [1.028, 1.289, 1.613], [6.23, 4.921, 5.048], [0.584, 7.516, 5.67], [8.18, 3.209, 5.605], [10.32, 8.118, 3.369], [6.823, 10.182, 10.23], [5.115, 10.004, 1.595], [0.514, 10.095, 5.442], [6.535, 5.402, 8.85], [10.05, 2.38, 3.591], [10.719, 7.333, 0.083], [5.8, 5.654, 1.005], [10.213, 0.264, 9.932], [4.745, 6.819, 3.522], [2.886, 8.898, 6.588], [9.718, 9.039, 7.495], [5.369, 9.621, 7.782], [10.686, 4.451, 0.733], [1.44, 5.676, 2.876], [9.691, 1.157, 6.508], [3.556, 0.743, 6.373], [8.137, 7.771, 9.158], [2.793, 5.474, 6.33], [3.41, 3.45, 8.01], [1.991, 0.607, 9.843]]}}, "structure_relaxed_by_dft": {"cubic_cell_side_angstrom": 10.846, "positions_angstrom": {"Al": [[5.028, 4.35, 8.603], [2.893, 1.823, 4.95], [2.463, 2.197, 2.121], [4.245, 9.966, 6.415], [1.677, 8.788, 5.26], [1.427, 4.993, 1.201], [0.714, 0.373, 0.142], [4.504, 2.104, 7.176]], "Hf": [[5.035, 1.053, 2.247], [4.282, 6.582, 10.712], [1.442, 4.195, 7.34], [6.122, 3.616, 1.015], [4.193, 8.621, 3.059], [6.884, 9.035, 1.072], [7.321, 9.26, 8.124], [9.527, 8.686, 5.525], [7.836, 1.87, 7.311], [6.357, 2.941, 4.582], [1.751, 8.148, 10.831], [10.284, 2.803, 5.548], [9.847, 8.36, 1.492], [9.271, 3.6, 2.071], [7.49, 6.162, 10.37], [9.942, 3.65, 9.767], [8.259, 0.856, 10.423], [10.836, 6.143, 4.191], [2.997, 2.521, 9.949], [6.872, 10.239, 4.651]], "La": [[7.936, 5.203, 6.977], [0.527, 0.01, 7.781], [10.812, 0.136, 3.289], [7.125, 6.277, 3.418], [3.509, 4.926, 4.234], [4.41, 10.28, 9.977]], "Lu": [[10.269, 7.341, 8.765], [2.651, 7.107, 7.785]], "O": [[6.492, 0.998, 6.063], [4.425, 1.347, 8.836], [7.375, 3.701, 2.871], [1.373, 2.241, 6.113], [2.361, 8.785, 3.703], [0.938, 5.894, 8.245], [6.703, 8.731, 3.135], [9.423, 5.402, 3.02], [6.572, 1.075, 3.543], [2.451, 3.583, 0.964], [4.79, 3.688, 10.271], [4.983, 3.134, 2.694], [0.288, 4.653, 5.479], [1.104, 3.179, 9.267], [4.062, 5.851, 8.844], [0.674, 9.618, 1.041], [3.684, 1.451, 0.801], [9.16, 5.452, 9.265], [10.072, 3.678, 7.547], [7.981, 4.362, 0.467], [2.183, 2.976, 3.709], [9.428, 2.188, 0.609], [4.904, 9.637, 4.813], [1.098, 8.66, 8.958], [8.72, 10.021, 1.213], [6.563, 1.628, 0.773], [8.856, 10.197, 4.315], [8.879, 6.714, 5.357], [3.448, 8.141, 1.2], [8.003, 0.221, 8.384], [4.391, 2.802, 5.377], [7.463, 8.917, 6.121], [6.002, 3.18, 7.508], [3.416, 8.157, 9.589], [5.939, 7.79, 10.609], [3.334, 0.867, 3.386], [2.25, 6.159, 0.172], [8.115, 7.35, 1.209], [8.257, 2.56, 9.207], [1.03, 1.305, 1.582], [6.197, 4.923, 5.054], [0.567, 7.499, 5.692], [8.16, 3.194, 5.657], [10.27, 8.121, 3.389], [6.832, 10.146, 10.216], [5.142, 9.992, 1.618], [0.483, 10.072, 5.398], [6.506, 5.385, 8.824], [9.987, 2.376, 3.586], [10.701, 7.302, 0.081], [5.797, 5.649, 0.982], [10.197, 0.294, 9.882], [4.702, 6.792, 3.442], [2.853, 8.894, 6.547], [9.657, 9.05, 7.48], [5.335, 9.559, 7.762], [10.676, 4.441, 0.732], [1.433, 5.683, 2.861], [9.633, 1.2, 6.579], [3.519, 0.733, 6.37], [8.092, 7.707, 9.098], [2.75, 5.443, 6.31], [3.401, 3.421, 7.989], [2.033, 0.562, 9.826]]}}, "run_times": ["melt and quench on the learned potential PET-MAD-S 1.6 (with VASP's single points, to correct its pressure), 6 runs (97 to 100 atoms): 6,465 to 9,361 s each on 4 vCPUs (AMD EPYC).", "r²SCAN+rVV10 relaxation in VASP, 6 runs (97 to 100 atoms): 780 to 3,569 s each on 16 vCPUs (AMD EPYC, Intel Xeon).", "r²SCAN response to a field in VASP, 4 runs (97 to 100 atoms): 1,472 to 1,925 s each on 16 vCPUs (Intel Xeon).", "r²SCAN+rVV10 force constants in VASP, 4 runs (97 to 100 atoms): 556 to 1,087 s each on 16 vCPUs (AMD EPYC, Intel Xeon).", "r²SCAN+rVV10 elastic constants in VASP, 6 runs (97 to 100 atoms): 1,446 to 3,641 s each on 16 vCPUs (AMD EPYC, Intel Xeon).", "HSE06 levels in VASP, 4 runs (97 to 100 atoms): 192 to 492 s each on 16 vCPUs (AMD EPYC, Intel Xeon).", "r²SCAN optical spectrum in VASP, 4 runs (97 to 100 atoms): 740 to 1,139 s each on 16 vCPUs (AMD EPYC, Intel Xeon)."]}